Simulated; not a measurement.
{"formula": "Sc4Zr2C3S3", "space_group": "C2/c", "property": "band gap", "method": {"name": "HSE06, without phonons or spin–orbit coupling", "program": "dft", "known_error": "In our tests HSE06 closed several narrow gaps, of up to 0.3 eV, and an optical one of 0.75 eV. A zero can also be false where the real crystal has a lower symmetry."}, "notes": ["The calculation keeps the crystal's symmetry, so it could miss a gap that needs orbitals or charges to order, or atoms to pair."], "values": {"band_gap_eV": 0.0}, "structure": {"cell": {"a": 10.31, "b": 5.955, "c": 12.499, "beta": 106.03}, "sites": [["Sc", "8f", 0.118, 0.08, 0.1036], ["Sc", "8f", 0.214, 0.0858, 0.3964], ["Zr", "8f", 0.052, 0.415, 0.9002], ["C", "4c", 0.25, 0.25, 0], ["C", "8f", 0.0807, 0.2576, 0.5], ["S", "4e", 0, 0.9194, 0.25], ["S", "8f", 0.1679, 0.4158, 0.25]], "relaxed_in": "r²SCAN", "starting_structure": "a calculated one from the Open Quantum Materials Database"}, "ground_state": {"method": "r²SCAN", "program": "dft", "energy_above_hull_meV_per_atom": 26, "band_gap_eV": 0.0, "magnetic_order": "none"}, "run_times": {"this_property": ["HSE06 single point with band energies (24 atoms, 50 k-points, bands at 8 k-points): 89 s on 16 vCPUs (Intel Xeon)."]}}